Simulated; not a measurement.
{"material": "amorphous Y₀.₈Sr₀.₂O₁.₀₂N₀.₂₅ on GaN", "family": "amorphous insulators on GaN and silicon carbide", "design": {"channel": "GaN", "host": "Y", "guest": "Sr", "share": 0.2, "nitrogen": 0.2}, "what": "one cell of amorphous Y₀.₈Sr₀.₂O₁.₀₂N₀.₂₅", "formula": "Sr9Y35N11O45", "method": "Quenched from the melt with the learned potential PET-MAD, which also gave the vibrations, and relaxed with its cell in r²SCAN (our DFT code). The gap with vibrations is from one snapshot, so its difference from the gap at rest is noisy. A gap is at Γ. It passes over one filled level for every 20 anions, and up to as many empty ones that are spread over fewer than ten atoms. The optical permittivity is from r²SCAN in VASP.", "check_against_measurements": {"summary": "Barriers for holes were compared with 18 photoemission values from three groups, mostly of simple oxides on GaN. A change of insulator within one group's values was 0.63 eV off, against 1.03 eV for predicting no change, but among the metal oxides alone it was hardly better than predicting no change. Barriers for electrons failed the same check (1.6 eV off, no better than no change), and oxynitrides, the interface's own dipole and the other properties are unchecked.", "properties": {"barrier for holes": {"bar": "missed, with an error in a change of 0.63 eV, where 0.5 was allowed and predicting no change gives 1.03", "least_change_taken_as_resolved": "0.65 eV"}}, "failed": {"barrier for electrons": "an error in a change of 1.63 eV, against a bar of 0.50 and 1.60 for predicting no change"}}, "known_limit": "Against 12 measured cases on GaN and SiC, ten of this method's conduction edges were within about 0.8 eV, as often high as low. MgO's was about 3 eV too low, and that of an oxide of Al and Ti 1.5 eV too high. So a change in the barrier for electrons between insulators was no better than predicting none.", "caveats": ["By our own rule, a cell is partly crystallised if its cations' strongest Bragg peak is over half a perfect crystal's. Glassy ones have 0.15 to 0.4 of it, and some lie between.", "The hybrid's gaps of these glasses can miss those of real films by about 2 eV either way. Silica's is 9.9 eV against a measured 8.9 (Afanas'ev and Stesmans, 2000), and MgO's barriers on GaN are 2.3 eV for holes and 0.1 for electrons, against a measured 1.2 and 2.8 (Supardan and colleagues, 2019)."], "quench_ps": 13.8, "partly_crystallised": true, "density_g_cm3": 4.743, "optical_permittivity_zz": 4.107, "gap_ev": {"r2scan": 2.449, "hse06": 3.213, "dielectric_dependent_pbe0": 3.885, "dielectric_dependent_pbe0_with_vibrations": 3.533}, "cations": {"Sr": {"anions_around": 5.444, "median_bond_angstrom": 2.505}, "Y": {"anions_around": 5.457, "median_bond_angstrom": 2.29}}, "largest_force_left_ev_angstrom": 0.028, "structure_from_learned_potential": {"lattice_angstrom": [[11.89, 0.0, 0.0], [0.0, 11.89, 0.0], [0.0, 0.0, 11.89]], "sites_fractional": [["Sr", 0.786, 0.2322, 0.4646], ["O", 0.963, 0.3205, 0.5417], ["N", 0.1086, 0.7291, 0.7563], ["Y", 0.811, 0.2833, 0.0917], ["Y", 0.2886, 0.2878, 0.7455], ["Y", 0.8082, 0.5669, 0.2611], ["Y", 0.3912, 0.0742, 0.2246], ["Y", 0.8737, 0.8043, 0.1089], ["O", 0.6465, 0.0841, 0.8717], ["N", 0.5409, 0.5935, 0.6597], ["O", 0.0042, 0.6817, 0.0475], ["Y", 0.3161, 0.4259, 0.2301], ["O", 0.6157, 0.2161, 0.6274], ["Y", 0.409, 0.6384, 0.0731], ["O", 0.893, 0.2109, 0.9487], ["Y", 0.4376, 0.5336, 0.8056], ["Y", 0.9449, 0.0183, 0.5639], ["N", 0.044, 0.4644, 0.9008], ["Sr", 0.1332, 0.882, 0.044], ["Y", 0.9278, 0.8046, 0.7701], ["O", 0.4868, 0.8154, 0.8127], ["O", 0.8206, 0.4687, 0.1044], ["Y", 0.0963, 0.5477, 0.7289], ["O", 0.748, 0.9224, 0.0245], ["Y", 0.8878, 0.5555, 0.946], ["Sr", 0.4444, 0.0117, 0.8671], ["Y", 0.5643, 0.5793, 0.4575], ["O", 0.9906, 0.9324, 0.1832], ["Y", 0.1147, 0.9629, 0.3198], ["Sr", 0.6335, 0.2803, 0.8243], ["Sr", 0.0873, 0.2788, 0.9883], ["O", 0.5207, 0.97, 0.6106], ["Y", 0.6817, 0.041, 0.6708], ["O", 0.1227, 0.5874, 0.5384], ["Sr", 0.9363, 0.3073, 0.7501], ["Sr", 0.1242, 0.2478, 0.4517], ["O", 0.3201, 0.8137, 0.622], ["Y", 0.7347, 0.5664, 0.7113], ["O", 0.4553, 0.1065, 0.0472], ["N", 0.473, 0.4705, 0.1224], ["Y", 0.6623, 0.7816, 0.9056], ["N", 0.1329, 0.985, 0.6066], ["O", 0.5719, 0.9764, 0.2327], ["O", 0.6289, 0.5944, 0.2841], ["O", 0.2526, 0.93, 0.8901], ["Y", 0.9193, 0.4931, 0.4989], ["Y", 0.7829, 0.7927, 0.4717], ["O", 0.7618, 0.9045, 0.7737], ["O", 0.2401, 0.9795, 0.1928], ["N", 0.9873, 0.0822, 0.3925], ["Y", 0.1412, 0.0374, 0.7853], ["Y", 0.1274, 0.7882, 0.5735], ["Y", 0.283, 0.7761, 0.8072], ["O", 0.2016, 0.4327, 0.3755], ["O", 0.7584, 0.6093, 0.5211], ["Y", 0.5008, 0.7825, 0.6309], ["Y", 0.6241, 0.776, 0.2271], ["O", 0.6, 0.1832, 0.3843], ["O", 0.5799, 0.7893, 0.4392], ["O", 0.9152, 0.5095, 0.6832], ["O", 0.9381, 0.8255, 0.5803], ["N", 0.8051, 0.8043, 0.2866], ["O", 0.7382, 0.4501, 0.8637], ["O", 0.3251, 0.1075, 0.7375], ["O", 0.7229, 0.6861, 0.0795], ["O", 0.4368, 0.3482, 0.8518], ["Y", 0.8473, 0.0047, 0.2935], ["O", 0.2447, 0.6068, 0.1837], ["Y", 0.3259, 0.003, 0.5842], ["Sr", 0.5941, 0.354, 0.274], ["O", 0.478, 0.4109, 0.441], ["Y", 0.4769, 0.2381, 0.504], ["N", 0.7602, 0.9904, 0.4876], ["Y", 0.1539, 0.5575, 0.0194], ["O", 0.3779, 0.6242, 0.4336], ["O", 0.1263, 0.2225, 0.803], ["O", 0.4539, 0.7802, 0.1642], ["Y", 0.1404, 0.6126, 0.3465], ["O", 0.5428, 0.6201, 0.935], ["O", 0.2777, 0.4808, 0.7123], ["Y", 0.4406, 0.2973, 0.0396], ["O", 0.9675, 0.5852, 0.3439], ["O", 0.7875, 0.4134, 0.3653], ["O", 0.3012, 0.2902, 0.565], ["N", 0.385, 0.0491, 0.4163], ["Y", 0.6353, 0.0749, 0.0802], ["O", 0.7782, 0.1352, 0.1881], ["N", 0.6335, 0.289, 0.0519], ["Sr", 0.3629, 0.7993, 0.3415], ["O", 0.8601, 0.1154, 0.7058], ["O", 0.389, 0.2576, 0.2221], ["Y", 0.8363, 0.0418, 0.8879], ["O", 0.2966, 0.6295, 0.9214], ["O", 0.9962, 0.9472, 0.8821], ["N", 0.8025, 0.6849, 0.8352], ["Y", 0.6409, 0.5008, 0.0329], ["O", 0.2306, 0.3889, 0.0717], ["Y", 0.5768, 0.998, 0.4179], ["Y", 0.3066, 0.4826, 0.5241], ["O", 0.1598, 0.7952, 0.3849]]}, "structure_after_r2scan": {"lattice_angstrom": [[11.693, -0.071, -0.069], [-0.071, 11.989, 0.137], [-0.069, 0.137, 11.924]], "sites_fractional": [["Sr", 0.7964, 0.2228, 0.4345], ["O", 0.9622, 0.3105, 0.531], ["N", 0.1066, 0.7211, 0.7495], ["Y", 0.811, 0.2896, 0.1046], ["Y", 0.2867, 0.2871, 0.749], ["Y", 0.8003, 0.5735, 0.2602], ["Y", 0.3876, 0.0755, 0.2203], ["Y", 0.8825, 0.8028, 0.1088], ["O", 0.6518, 0.0846, 0.8783], ["N", 0.541, 0.6077, 0.6629], ["O", 0.0052, 0.6778, 0.0442], ["Y", 0.3054, 0.4225, 0.2232], ["O", 0.6558, 0.2298, 0.6433], ["Y", 0.4073, 0.6394, 0.0758], ["O", 0.8778, 0.207, 0.9588], ["Y", 0.4374, 0.5357, 0.8061], ["Y", 0.9534, 0.0137, 0.5587], ["N", 0.0354, 0.4627, 0.8989], ["Sr", 0.1432, 0.8784, 0.0466], ["Y", 0.9326, 0.8084, 0.7683], ["O", 0.4879, 0.8223, 0.8146], ["O", 0.8171, 0.4724, 0.1073], ["Y", 0.0898, 0.5425, 0.7248], ["O", 0.7464, 0.9223, 0.0377], ["Y", 0.8831, 0.5577, 0.9472], ["Sr", 0.446, 0.0141, 0.8691], ["Y", 0.562, 0.5891, 0.4597], ["O", 0.9968, 0.9276, 0.1821], ["Y", 0.1401, 0.9689, 0.3193], ["Sr", 0.6419, 0.2801, 0.8416], ["Sr", 0.0788, 0.2773, 0.9847], ["O", 0.5195, 0.9928, 0.6067], ["Y", 0.6945, 0.0461, 0.6715], ["O", 0.1199, 0.582, 0.5345], ["Sr", 0.9289, 0.2956, 0.7372], ["Sr", 0.1314, 0.2438, 0.4484], ["O", 0.325, 0.8157, 0.6191], ["Y", 0.7365, 0.566, 0.7074], ["O", 0.457, 0.1118, 0.0446], ["N", 0.4679, 0.4699, 0.1235], ["Y", 0.6624, 0.778, 0.9032], ["N", 0.1332, 0.9748, 0.6195], ["O", 0.5724, 0.9822, 0.2343], ["O", 0.6202, 0.6128, 0.2848], ["O", 0.2536, 0.9255, 0.8866], ["Y", 0.916, 0.4852, 0.4901], ["Y", 0.7813, 0.7933, 0.469], ["O", 0.7547, 0.9033, 0.7786], ["O", 0.2282, 0.0103, 0.1665], ["N", 0.0016, 0.077, 0.3878], ["Y", 0.1387, 0.038, 0.7897], ["Y", 0.1276, 0.7825, 0.5686], ["Y", 0.2827, 0.7769, 0.8031], ["O", 0.1994, 0.4273, 0.3744], ["O", 0.7582, 0.6085, 0.5125], ["Y", 0.5089, 0.7951, 0.6366], ["Y", 0.627, 0.7892, 0.2117], ["O", 0.581, 0.1841, 0.404], ["O", 0.5763, 0.7975, 0.4501], ["O", 0.9091, 0.4948, 0.673], ["O", 0.9379, 0.8241, 0.5762], ["N", 0.807, 0.8037, 0.2861], ["O", 0.7259, 0.4598, 0.8666], ["O", 0.3224, 0.1095, 0.7404], ["O", 0.7256, 0.6869, 0.0769], ["O", 0.4399, 0.3493, 0.8507], ["Y", 0.8616, 0.9997, 0.2865], ["O", 0.2399, 0.5995, 0.1774], ["Y", 0.3204, 0.0052, 0.5809], ["Sr", 0.5805, 0.3534, 0.2819], ["O", 0.4915, 0.416, 0.4627], ["Y", 0.502, 0.2551, 0.5412], ["N", 0.7612, 0.9935, 0.4869], ["Y", 0.1514, 0.5555, 0.0119], ["O", 0.3694, 0.6148, 0.4254], ["O", 0.121, 0.2223, 0.8028], ["O", 0.4479, 0.7862, 0.1605], ["Y", 0.1424, 0.6121, 0.3439], ["O", 0.5397, 0.6236, 0.938], ["O", 0.2747, 0.4766, 0.7108], ["Y", 0.4345, 0.2989, 0.0408], ["O", 0.9669, 0.5784, 0.3365], ["O", 0.7813, 0.4123, 0.3568], ["O", 0.3112, 0.285, 0.5689], ["N", 0.3411, 0.0076, 0.3963], ["Y", 0.6374, 0.0832, 0.0835], ["O", 0.7779, 0.1452, 0.2111], ["N", 0.6321, 0.2917, 0.0618], ["Sr", 0.37, 0.7969, 0.3484], ["O", 0.8828, 0.0946, 0.7142], ["O", 0.3856, 0.2577, 0.222], ["Y", 0.8378, 0.035, 0.897], ["O", 0.2978, 0.6296, 0.9184], ["O", 0.9977, 0.9377, 0.8939], ["N", 0.8063, 0.6851, 0.8272], ["Y", 0.6372, 0.5007, 0.0351], ["O", 0.228, 0.3838, 0.0636], ["Y", 0.5757, 0.9999, 0.4196], ["Y", 0.3042, 0.4771, 0.5229], ["O", 0.161, 0.7919, 0.3794]]}, "run_times": ["r²SCAN and HSE06 on the channel's crystal in our DFT code (4 atoms): 11 s on 16 vCPUs (Intel Xeon).", "melt, quench and vibrations of the glass with PET-MAD, 6 runs (100 atoms): 846 to 2,064 s each on 4 vCPUs (AMD EPYC, Intel Xeon).", "r²SCAN relaxation of the glass in our DFT code, 6 runs (100 atoms): 187 to 1,008 s each on 16 vCPUs (Intel Xeon).", "levels of the glass in our DFT code, once with HSE06 and twice with dielectric-dependent PBE0, 6 runs (100 atoms): 358 to 815 s each on 16 vCPUs (Intel Xeon).", "melt and quench of the insulator on the channel with PET-MAD, 10 runs (281 atoms): 1,152 to 2,495 s each on 16 vCPUs (AMD EPYC, Intel Xeon).", "r²SCAN relaxation of the stack in our DFT code, 10 runs (371 atoms): 714 to 1,581 s each on 16 vCPUs (Intel Xeon)."]}